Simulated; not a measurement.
{"formula": "Y3BiO7", "space_group": "P-1", "property": "vacancy", "of": {"defect": "Y vacancy", "site": ["Y", "2i", 0.2651, 0.4768, 0.3869], "charge": 0}, "method": {"name": "r²SCAN supercell, relaxed in a fixed cell", "program": "dft", "known_error": "In 25 pure metals the vacancy's energy was 0.3 eV from the measured one on average and up to 1.1 eV off, and five vacancies other than O's in compounds with a gap were 0.2 to 1.1 eV too low; no alloy or metallic compound was checked, and of magnetic compounds only two oxides, whose O vacancies were 0.3 and 0.9 eV too high."}, "notes": ["It is in a supercell of 88 atoms that repeats every 10.1 Å.", "In the compound the chemical potential of Y is at most its element's, and wherever it is lower, the vacancy costs less by as much.", "Only the neutral defect was calculated, though in a crystal with a gap a charged one may cost less.", "An element's sites are numbered in the order in which the structure lists them.", "The values leave out spin–orbit coupling.", "The remaining notes are on the crystal's structure and ground state.", "The gap in r²SCAN is typically 20 to 30% too narrow, by our tests."], "caution": "The crystal's structure or ground state is in some doubt; see the notes after the results.", "structure": {"cell": {"a": 6.497, "b": 6.488, "c": 7.643, "alpha": 73.1, "beta": 89.69, "gamma": 81.3}, "sites": [["Y", "2i", 0.2651, 0.4768, 0.3869], ["Y", "2i", 0.271, 0.4629, 0.8827], ["Y", "2i", 0.462, 0.9944, 0.2516], ["Bi", "1a", 0, 0, 0], ["Bi", "1b", 0, 0, 0.5], ["O", "2i", 0.0672, 0.6517, 0.6206], ["O", "2i", 0.0741, 0.6708, 0.0366], ["O", "2i", 0.1209, 0.9013, 0.2754], ["O", "2i", 0.2964, 0.0712, 0.5145], ["O", "2i", 0.2996, 0.0759, 0.9517], ["O", "2i", 0.4436, 0.3515, 0.1671], ["O", "2i", 0.4545, 0.3624, 0.6555]], "relaxed_in": "r²SCAN", "starting_structure": "a guess, made by putting other elements into another crystal's structure, and relaxing or resizing it with learned potentials"}, "values": {"formation_energy_with_its_atom_put_in_its_element_eV": 12.47, "the_same_with_no_atom_moved_eV": 15.73, "element_as": "hcp Y (space group P6_3/mmc, ferromagnetic in r²SCAN, unlike the real metal; the moments lower that metal by about 40 meV per Y atom)", "change_of_net_moment_muB": 1.0}, "ground_state": {"method": "r²SCAN", "program": "dft", "energy_above_hull_meV_per_atom": 0, "magnetic_order": "none"}, "notes_on_the_results": {"notes": ["Of the sites that DFT relaxed, the cheapest is Y1.", "Relaxing moves the nearest atoms: 6 O by between 0.43 Å inwards and 0.42 Å outwards. That counts only the distance from the site, and the whole move is up to 0.94 Å. The distances that shorten by 0.4 Å or more, to under 3.6 Å, are 1 O–Y from 2.81 to 2.36 Å, 1 O–O from 2.65 to 1.33 Å and 1 O–O from 3.75 to 3.08 Å.", "The crystal's gap in r²SCAN is 2.09 eV, and the vacancy leaves 1.0 empty states in it, about 1.2 eV above the valence band. Its filled levels lie up to about 0.1 eV above the valence band.", "One Y lies 7.6 Å away, about as far as the supercell reaches, yet its bond to one O, which is 5.7 Å from the defect, goes from 2.62 to 2.49 Å. So the distortion may be that of the defect and its copies together, and a lone one's may differ. A learned potential (PET-OMat) gave DFT its first guesses. It also pushed the atoms around this vacancy to look for other minima, and the lowest that it reached in that way led DFT to the form that counts. Such a search can miss a still lower one. From the undistorted crystal, DFT reached the same energy. 16 further starting structures for DFT, on two of the sites, had a new bond between two of the vacancy's anions, or one anion moved into the empty site. Those gave no clearly lower form. Also relaxed: Y3 from a pushed guess, 0.81 eV higher (its largest move is O's 1.45 Å and its shortest new contact is O–O at 1.30 Å); Y3 from the undistorted crystal, 0.94 eV higher (its largest move is O's 1.01 Å and its shortest new contact is O–O at 1.49 Å); Y1 from a starting structure with an anion in the empty site, 1.29 eV higher (its largest move is O's 2.65 Å and its shortest new contact is O–O at 1.34 Å); Y3 from a starting structure with an anion in the empty site, 1.37 eV higher; Y3 from a starting structure with an anion in the empty site, 1.44 eV higher; Y1 from a starting structure with an anion in the empty site, 1.57 eV higher; Y3 from a starting structure with an anion in the empty site, 1.62 eV higher; Y1 from a starting structure with an anion in the empty site, 1.64 eV higher; Y1 from a starting structure with an anion in the empty site, 2.04 eV higher; Y3 from a starting structure with bonded anions, 2.21 eV higher; Y3 from a starting structure with an anion in the empty site, 2.29 eV higher; Y1 from a starting structure with bonded anions, 2.42 eV higher; and 5 more. A further site was relaxed only with that potential, which can't rule out Y2.", "The remaining notes are on the crystal's structure and ground state.", "Learned potentials relaxed some other structures of this formula and put them higher, and DFT didn't calculate them, so one may still be lower."]}, "run_times": {"this_property": ["The learned potential PET-OMat, relaxations of a supercell with a vacancy (87 atoms, 3 defect positions): 3.4 min on 16 vCPUs (AMD EPYC).", "r²SCAN relaxation in a fixed cell, 41 runs (8 k-points): from 41 s (88 atoms, 6 steps) to 5.5 min (87 atoms, spin-polarised, 15 steps) on 16 vCPUs (AMD EPYC), summing to 76 min.", "r²SCAN single point, 44 runs: from 10 s (22 atoms, 72 k-points) to 1.7 min (87 atoms, 18 k-points, spin-polarised) on 16 vCPUs (AMD EPYC), summing to 42 min.", "r²SCAN single point (22 atoms, 32 k-points): 20 s on 4 vCPUs (AMD EPYC).", "Together these used 32 vCPU-hours.", "Its runs, timed or not, include those on the perfect crystal, but not any shared ones behind its element's energy."]}}